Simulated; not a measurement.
{"material": "amorphous Si₈₆Zr₁₄ oxynitride with 66% N", "family": "silicate glasses and oxynitrides", "design": {"base": "Si", "second": "Zr", "second_percent": 14, "third": null, "third_percent": 0, "fourth": null, "fourth_percent": 0, "nitrogen": 66}, "nominal_atomic_percent": {"N": 39.64, "O": 20.42, "Si": 34.35, "Zr": 5.59}, "method": "One cell of this glass, which learned potentials quenched from the melt and DFT then relaxed. One cell's values scatter about the glass's. Springs kept the hot anions from pairing. So fast a quench leaves more disorder than a real glass has, and the composition may really crystallise or unmix. VASP then calculated the cells in r²SCAN+rVV10 at one k-point, without spin. A cell counts as relaxed if no force is over 0.15 eV/Å. A learned potential proposes how the ions follow a strain or a field, and directions in which it slides are pinned. That can leave one cell's modulus a fifth too high. The moduli are Voigt's averages, an upper bound. Neighbours are counted within 1.32 times the cation's usual distance to its three nearest anions, and their means are over the cations. The mean bond length averages each kind of bond's median. The formation energy is from the elements' crystals and molecules, whose runs had their own cutoff and k-meshes, with no correction. The electrons' responses are plain r²SCAN's. The spectrum is of independent electrons on a finer mesh, with the empty bands raised by HSE06's shift. Tauc's line is fitted where α is 30,000 to 200,000 per cm, and no gap is given where it ends well below the cells' lowest transitions. The index is at 633 nm, from ε∞ in a finite field, with that spectrum's dispersion.", "check_against_measurements": {"summary": "Against measurements on dense films and bulk glasses of oxides and oxynitrides, this method's mean error, and its root-mean-square error in a change, were: density 1% low and 5% (45 cases); Young's modulus 18% low and 21% (29 cases); index 1% high and 3% (34 cases); dielectric constant κ 3% low and 37% (76 cases); Tauc gap 13% low and 23% (31 cases, and 1 with no value). Over amorphous materials of all sorts, they were 1% high and 2% for 50 bond lengths, and 1% high and 13% for 53 coordination numbers. No formation energy or thermal conductivity was compared.", "properties": {"density": {"bar": "met", "least_change_taken_as_resolved": "12%"}, "Young's modulus": {"bar": "missed, with an error in a change of 21% (23% among films), against a bar of 11% and 64% for predicting no change", "least_change_taken_as_resolved": "26%"}, "refractive index": {"bar": "missed, with an error in a change of 4.1% among films, against a bar of 3.5% and 19% for predicting no change", "least_change_taken_as_resolved": "7%"}, "dielectric constant κ": {"bar": "missed, with an error in a change of 37% (45% among films), against a bar of 15% and 90% for predicting no change", "least_change_taken_as_resolved": "57%"}, "Tauc gap": {"bar": "missed, with an error in a change of 23%, against a bar of 9% and 39% for predicting no change", "least_change_taken_as_resolved": "26%"}, "mean bond length": {"bar": "missed, with an error in a change of 2.7% among films, against a bar of 2% and 22% for predicting no change", "least_change_taken_as_resolved": "4%"}, "mean coordination number": {"bar": "missed, with an error in a change of 13% (15% among films), against a bar of 10% and 69% for predicting no change", "least_change_taken_as_resolved": "17%"}}}, "atoms_in_the_cell": {"N": 38, "O": 21, "Si": 34, "Zr": 5}, "density_g_per_cm3": 3.298, "youngs_modulus_gpa": 183.856, "mean_coordination": 4.231, "mean_bond_length_angstrom": 1.791, "formation_energy_ev_per_atom": -1.762, "bulk_modulus_gpa": 133.854, "shear_modulus_gpa": 72.323, "failures": [], "structure_from_the_learned_potential": {"cubic_cell_side_angstrom": 10.482, "positions_angstrom": {"N": [[9.129, 0.328, 2.14], [7.969, 5.322, 7.771], [7.971, 3.725, 3.539], [1.224, 2.198, 7.134], [7.68, 8.951, 2.58], [9.638, 3.681, 9.108], [5.773, 0.028, 0.349], [3.229, 5.106, 7.751], [0.305, 10.426, 5.792], [1.699, 6.954, 3.065], [3.627, 8.943, 1.742], [5.745, 0.664, 5.945], [9.652, 6.584, 9.461], [5.538, 5.476, 6.068], [7.395, 1.234, 3.911], [1.834, 7.438, 0.142], [10.355, 1.328, 10.118], [0.496, 5.673, 7.469], [4.26, 8.51, 9.524], [8.396, 9.333, 10.239], [3.209, 2.91, 9.718], [4.01, 2.814, 6.479], [6.781, 9.615, 8.219], [9.901, 5.646, 3.368], [9.979, 7.884, 1.541], [0.12, 5.214, 0.834], [7.526, 1.674, 9.799], [9.44, 3.128, 1.506], [6.456, 6.972, 9.038], [5.548, 8.277, 6.6], [8.059, 9.675, 5.355], [2.174, 1.709, 4.572], [9.706, 8.138, 7.002], [5.427, 2.645, 3.628], [1.856, 7.004, 5.968], [2.346, 9.363, 4.245], [4.031, 7.549, 4.203], [5.437, 4.195, 8.703]], "O": [[4.954, 10.339, 3.611], [3.316, 2.507, 2.118], [8.07, 5.804, 5.194], [6.43, 7.515, 4.24], [1.23, 3.682, 3.023], [9.553, 2.295, 5.288], [3.723, 5.515, 0.076], [9.187, 1.304, 7.664], [7.44, 6.114, 2.479], [1.102, 1.277, 2.046], [1.69, 8.31, 8.174], [5.609, 3.231, 1.166], [10.05, 8.289, 4.245], [5.719, 7.695, 1.368], [2.265, 10.233, 9.733], [3.064, 0.246, 6.507], [4.678, 0.965, 8.38], [7.664, 4.768, 10.46], [4.175, 5.03, 2.66], [2.026, 4.297, 5.486], [7.268, 3.347, 6.082]], "Si": [[3.679, 4.516, 9.347], [7.214, 4.994, 6.276], [5.287, 7.128, 5.321], [0.017, 4.431, 2.338], [6.791, 5.307, 9.114], [1.942, 5.412, 6.649], [3.831, 9.188, 3.383], [2.345, 2.771, 5.936], [9.1, 2.011, 9.14], [1.984, 2.255, 2.971], [5.671, 1.158, 4.285], [8.888, 9.191, 1.36], [0.257, 6.873, 0.301], [9.656, 9.094, 5.635], [9.277, 4.307, 0.174], [5.52, 8.225, 8.376], [4.627, 4.361, 7.064], [1.948, 0.127, 5.267], [4.39, 1.165, 6.831], [4.559, 3.502, 2.481], [6.612, 9.726, 6.447], [7.163, 10.436, 9.784], [10.159, 1.467, 1.309], [8.048, 2.657, 4.822], [10.303, 1.457, 6.484], [8.148, 10.202, 3.618], [9.625, 5.224, 8.322], [0.733, 7.413, 7.24], [6.734, 7.558, 2.65], [2.341, 7.614, 4.493], [0.035, 7.243, 3.059], [8.279, 5.363, 3.65], [4.889, 9.051, 0.625], [2.48, 8.604, 9.57]], "Zr": [[3.305, 6.706, 1.684], [8.351, 7.916, 8.645], [7.296, 2.431, 2.067], [1.771, 1.542, 9.159], [5.178, 2.042, 9.94]]}}, "structure_relaxed_by_dft": {"cubic_cell_side_angstrom": 10.47, "positions_angstrom": {"N": [[9.096, 0.34, 2.124], [7.948, 5.338, 7.76], [7.956, 3.706, 3.523], [1.22, 2.214, 7.122], [7.677, 8.937, 2.573], [9.621, 3.684, 9.098], [5.778, 0.034, 0.363], [3.226, 5.103, 7.738], [0.296, 10.424, 5.782], [1.692, 6.942, 3.053], [3.619, 8.947, 1.74], [5.736, 0.664, 5.959], [9.64, 6.58, 9.45], [5.531, 5.466, 6.053], [7.395, 1.233, 3.928], [1.843, 7.423, 0.138], [10.351, 1.338, 10.102], [0.487, 5.667, 7.448], [4.251, 8.51, 9.52], [8.392, 9.324, 10.223], [3.21, 2.92, 9.708], [4.0, 2.8, 6.475], [6.767, 9.599, 8.214], [9.889, 5.638, 3.36], [9.967, 7.873, 1.537], [0.135, 5.213, 0.828], [7.522, 1.675, 9.804], [9.438, 3.126, 1.5], [6.439, 6.968, 9.046], [5.539, 8.26, 6.588], [8.041, 9.655, 5.352], [2.177, 1.709, 4.557], [9.696, 8.141, 7.007], [5.419, 2.609, 3.598], [1.858, 7.002, 5.964], [2.352, 9.348, 4.244], [4.024, 7.526, 4.179], [5.426, 4.187, 8.688]], "O": [[4.996, 10.287, 3.621], [3.314, 2.483, 2.084], [8.07, 5.783, 5.179], [6.43, 7.509, 4.24], [1.247, 3.682, 3.004], [9.551, 2.315, 5.286], [3.757, 5.529, 0.073], [9.173, 1.301, 7.655], [7.428, 6.1, 2.47], [1.088, 1.26, 2.059], [1.686, 8.32, 8.168], [5.621, 3.238, 1.168], [10.046, 8.286, 4.246], [5.703, 7.684, 1.375], [2.264, 10.231, 9.75], [3.041, 0.246, 6.502], [4.628, 0.94, 8.393], [7.654, 4.772, 10.447], [4.162, 5.011, 2.666], [2.035, 4.302, 5.471], [7.256, 3.339, 6.08]], "Si": [[3.681, 4.526, 9.333], [7.204, 4.99, 6.263], [5.276, 7.115, 5.307], [0.029, 4.434, 2.331], [6.771, 5.301, 9.108], [1.938, 5.412, 6.64], [3.832, 9.181, 3.379], [2.342, 2.771, 5.923], [9.088, 2.016, 9.13], [1.985, 2.247, 2.956], [5.667, 1.146, 4.299], [8.885, 9.185, 1.357], [0.266, 6.869, 0.296], [9.639, 9.088, 5.637], [9.267, 4.312, 0.179], [5.507, 8.215, 8.368], [4.62, 4.345, 7.045], [1.94, 0.125, 5.251], [4.375, 1.155, 6.836], [4.552, 3.482, 2.474], [6.602, 9.711, 6.441], [7.16, 10.431, 9.776], [10.146, 1.467, 1.303], [8.042, 2.654, 4.815], [10.292, 1.465, 6.478], [8.137, 10.189, 3.617], [9.606, 5.218, 8.306], [0.731, 7.415, 7.235], [6.734, 7.547, 2.65], [2.334, 7.6, 4.482], [0.028, 7.235, 3.056], [8.272, 5.338, 3.635], [4.882, 9.049, 0.634], [2.481, 8.6, 9.567]], "Zr": [[3.315, 6.697, 1.694], [8.332, 7.903, 8.648], [7.289, 2.399, 2.061], [1.776, 1.543, 9.136], [5.148, 2.037, 9.94]]}}, "run_times": ["melt and quench on the learned potential PET-MAD-S 1.6 (with VASP's single points, to correct its pressure), 6 runs (98 to 100 atoms): 4,795 to 6,872 s each on 4 vCPUs (AMD EPYC).", "r²SCAN+rVV10 relaxation in VASP, 6 runs (98 to 100 atoms): 210 to 753 s each on 16 vCPUs (AMD EPYC, Intel Xeon).", "r²SCAN response to a field in VASP, 4 runs (98 to 100 atoms): 608 to 1,506 s each on 16 vCPUs (AMD EPYC, Intel Xeon).", "r²SCAN+rVV10 force constants in VASP, 4 runs (98 to 100 atoms): 392 to 636 s each on 16 vCPUs (AMD EPYC, Intel Xeon).", "r²SCAN+rVV10 elastic constants in VASP, 6 runs (98 to 100 atoms): 436 to 1,231 s each on 16 vCPUs (AMD EPYC, Intel Xeon).", "HSE06 levels in VASP, 4 runs (98 to 100 atoms): 84 to 154 s each on 16 vCPUs (AMD EPYC, Intel Xeon).", "r²SCAN optical spectrum in VASP, 4 runs (98 to 100 atoms): 380 to 672 s each on 16 vCPUs (AMD EPYC, Intel Xeon)."]}